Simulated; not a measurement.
{"formula": "SrB2Se4", "space_group": "R-3", "property": "band gap under pressure", "method": {"name": "r²SCAN+rVV10, from cells of slightly less and more volume with the shape and atoms relaxed, at 0 K", "program": "dft", "known_error": "In our tests of r²SCAN on nine mostly stiff crystals without moments, the gap's dE/d ln V was on average 1.0 eV from the measured one and its dE/dP 7 meV per GPa, though a soft crystal's error per GPa can be many times that."}, "notes": ["The remaining notes are on the crystal's structure and ground state.", "The gap in r²SCAN+rVV10 is typically 20 to 30% too narrow, by our tests."], "caution": "The crystal's structure or ground state is in some doubt; see the notes after the results.", "structure": {"cell": {"a": 9.148, "c": 22.025}, "sites": [["Sr", "3a", 0, 0, 0], ["Sr", "6c", 0, 0, 0.1947], ["B", "18f", 0.0343, 0.2178, 0.5832], ["Se", "18f", 0.0369, 0.2361, 0.4121], ["Se", "18f", 0.0507, 0.2815, 0.9074]], "relaxed_in": "r²SCAN+rVV10", "starting_structure": "a guess, made by putting other elements into another crystal's structure, and relaxing or resizing it with learned potentials"}, "values": {"gap_slope_with_pressure_meV_per_GPa": -127, "gap_slope_with_log_volume_eV": 3.0, "least_direct_gap_slope_with_log_volume_eV": 3.0, "hydrostatic_bulk_modulus_GPa": 23.5}, "ground_state": {"method": "r²SCAN+rVV10", "program": "dft", "energy_above_hull_meV_per_atom": 53, "band_gap_eV": 2.7, "magnetic_order": "none"}, "notes_on_the_results": {"notes": ["With 2% less and more volume (steps of 0.02 in ln V), and the shape and atoms relaxed, the pressure changes by +0.49 and −0.45 GPa, which is a bulk modulus of 23.5 GPa. Each 1% of volume changes a by 0.14% and c by 0.72%.", "The r²SCAN+rVV10 gap changes by −62 meV when squeezed and by +58 meV when stretched, so dE/d ln V is 3.00 eV and dE/dP is −127.3 meV per GPa.", "The gap stays direct, so the least direct gap has nearly the same slope.", "The remaining notes are on the crystal's structure and ground state.", "Another structure of this formula, one from our own calculations in space group Cccm, lies 52 meV per atom below the crystal."]}, "run_times": {"this_property": ["r²SCAN+rVV10 relaxation in a fixed cell, 5 runs (21 atoms, 4×4×4 k-mesh): from 9 s (3 steps) to 35 s (5 steps) on 16 vCPUs, summing to 2.0 min.", "r²SCAN+rVV10 single point with band energies, 3 runs (21 atoms, bands at 30 k-points): from 6 s to 17 s (both of those: 16 k-points) on 16 vCPUs, summing to 37 s.", "Together these used 42 vCPU-minutes."]}}